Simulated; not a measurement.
{"formula": "TlRe3S4Cl2", "space_group": "P-1", "property": "Bader charges", "method": {"name": "r²SCAN+rVV10, with Bader's analysis of the density", "program": "our DFT code", "known_error": "In our tests on over 100 crystals, our DFT code's and VASP's mean charges of an element differed by 0.01 e in the median, and by about 0.3 e at most, in perchlorates, where our DFT code's match a calculation with all the electrons."}, "notes": ["Sites are numbered by element in the order of the structure's list, and are given only where an element's atoms differ by 0.05 e or more.", "A Bader charge is not an oxidation state: in a salt it's usually smaller, and in an alloy it also counts how the atoms share the space.", "Our own script averages the atoms' charges, and gives any maximum of the density on a bond between two like atoms of a non-metal or metalloid to those atoms.", "The values leave out spin–orbit coupling.", "The remaining notes are on the crystal's structure and ground state.", "The gap in r²SCAN+rVV10 is typically 20 to 30% too narrow, by our tests."], "values": {"mean_charges_e": {"Tl": 0.77, "Re": 1.02, "S": -0.67, "Cl": -0.59}, "charges_of_unlike_sites_e": {"Re1": 1.08, "Re2": 1.07, "Re3": 0.93, "Re4": 0.94, "Re5": 1.07, "Re6": 1.08, "S1": -0.75, "S2": -0.66, "S3": -0.64, "S4": -0.63, "S5": -0.62, "S6": -0.66, "S7": -0.67, "S8": -0.7}, "mean_basin_volumes_Å3": {"Tl": 30.0, "Re": 13.0, "S": 24.5, "Cl": 28.6}}, "structure": {"cell": {"a": 6.361, "b": 8.745, "c": 16.317, "alpha": 94.76, "beta": 92.77, "gamma": 96.38}, "sites": [["Tl", "2i", 0.0342, 0.4927, 0.3527], ["Tl", "2i", 0.4558, -0.0026, 0.1677], ["Re", "2i", 0.0384, 0.3101, 0.9489], ["Re", "2i", 0.0775, 0.5943, 0.9078], ["Re", "2i", 0.2245, 0.9234, 0.5047], ["Re", "2i", 0.2752, 0.5256, 0.0397], ["Re", "2i", 0.429, 0.1076, 0.4124], ["Re", "2i", 0.4602, 0.1648, 0.5734], ["S", "2i", 0.1467, 0.1962, 0.4903], ["S", "2i", 0.1515, 0.6127, 0.1698], ["S", "2i", 0.2127, 0.8745, 0.3573], ["S", "2i", 0.2211, 0.2646, 0.0753], ["S", "2i", 0.2692, 0.9807, 0.6514], ["S", "2i", 0.2935, 0.7851, -0.0008], ["S", "2i", 0.3433, 0.6756, 0.5188], ["S", "2i", 0.3573, 0.4313, 0.8974], ["Cl", "2i", 0.0783, 0.0651, 0.8786], ["Cl", "2i", 0.1876, 0.7154, 0.7881], ["Cl", "2i", 0.3257, 0.243, 0.2981], ["Cl", "2i", 0.4116, 0.3761, 0.671]], "relaxed_in": "r²SCAN+rVV10", "starting_structure": "a calculated one from the Materials Project"}, "ground_state": {"method": "r²SCAN+rVV10", "program": "our DFT code", "energy_above_hull_meV_per_atom": 0, "magnetic_order": "none"}, "run_times": {"this_property": ["Our DFT code, r²SCAN+rVV10 single point with Bader charges (40 atoms, 50 k-points): 57 s on 16 vCPUs (AMD EPYC)."]}}